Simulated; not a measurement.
{"formula": "W2C", "space_group": "P-31m", "property": "surface energy and work function", "of": {"face": "(1 0 -1 0)", "terminations": ["W2C, with W2C at 1.52 Å beneath it as cut", "W2C, with W2C at 1.51 Å beneath it as cut"]}, "method": {"name": "r²SCAN on a slab", "program": "dft", "known_error": "In our r²SCAN tests, work functions were 0.2 eV too low on average and up to 0.7 (37 faces of 16 crystals), and five elements' mean surface energies within 21% of measurement; compounds' are untested."}, "notes": ["The surface stress is rough: in our test on one face of a metal, it went from 0.8 to 1.9 N/m with the mesh and the thickness.", "The cut breaks 48.4 W–W (2.92 to 3.02 Å) and 16.1 W–C (2.10 to 2.12 Å) bonds per nm², for the two new faces together.", "The slab's two sides differ, so its energy and stress are their means, and any pair of numbers is in the order of the terminations.", "The slab is bare and stoichiometric. A learned potential (PET-OMat) chose its cut and starting positions, from which r²SCAN relaxed it, with its middle held. A reconstruction may have been missed, and no other thickness was tried.", "The values leave out spin–orbit coupling."], "caution": "The crystal's structure or ground state is in some doubt; see the notes after the results.", "structure": {"cell": {"a": 5.226, "c": 4.744}, "sites": [["W", "6k", 0.3321, 0, 0.2476], ["C", "1a", 0, 0, 0], ["C", "2d", "1/3", "2/3", 0.5]], "relaxed_in": "r²SCAN", "starting_structure": "a calculated one from the Open Quantum Materials Database", "slab": {"atoms": 27, "thickness_A": 13.6, "surface_cell": {"a": 4.74, "b": 5.23, "gamma": 90.0}}}, "values": {"mean_surface_energy_J_per_m2": 3.33, "work_function_eV": [4.29, 4.67], "mean_tensile_surface_stress_averaged_over_directions_N_per_m": 1.6, "outer_atoms_move_out_from_slab_middle_A": [{"C": 0.1, "W": -0.23}, {"W": -0.14, "C": 0.14}]}, "measured": ["Measured on W2C (phase not stated): work function 4.58 eV (thermionic emission).", "Measured on W2C (phase not stated): work function 4.58 eV (Richardson value, A = 190 A/cm2K2, thermionic emission)."], "ground_state": {"method": "r²SCAN", "program": "dft", "energy_above_hull_meV_per_atom": 127, "magnetic_order": "none"}, "notes_on_the_results": {"notes": ["Another cut of this face gives 3.16 J/m².", "The remaining notes are on the crystal's structure and ground state.", "Another structure of this formula, one from the Materials Project in space group Pbcn, lies 16 meV per atom below the crystal."]}, "run_times": {"this_property": ["The learned potential PET-OMat, first guess at the structure, which DFT may not use (9 atoms): 7 s on 4 vCPUs (Intel Xeon).", "The learned potential PET-OMat, screening and relaxations of candidate slabs, 3 runs (at most 112 atoms): from 59 s (1 face) to 4.2 min (12 faces) on 16 vCPUs (AMD EPYC), summing to 6.5 min.", "r²SCAN relaxation in a fixed cell, 6 runs (cell with vacuum): from 18 s (27 atoms, 49 k-points, 6 steps) to 2.1 min (90 atoms, 18 k-points, 7 steps) on 16 vCPUs (AMD EPYC), summing to 5.6 min.", "r²SCAN single point, 12 runs: from 9 s (9 atoms, 1,694 k-points) to 3.3 min (18 atoms, 928 k-points) on 16 vCPUs, summing to 12 min.", "Together these used 6.3 vCPU-hours.", "These runs were for 6 cuts of its faces together."]}}